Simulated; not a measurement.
{"material": "Y₂C on Si(001)", "family": "metallic compounds on silicon and germanium", "design": {"semiconductor": "Si", "face": "(001)", "contact": "Y2C"}, "name": "Y₂C on Si(001)", "semiconductor": "Si", "semiconductor_face": "(001)", "contact": "Y2C", "contact_structure": "relaxed from COD 1531888", "contact_space_group": "R-3m", "spin": "none, so any magnetic order is left out", "terminating_element": null, "segregated_element": null, "method": "Periodic cells of alternating semiconductor and contact, each with two interfaces and its own orientation of the contact, which takes the strain. The learned potential PET-MAD chose each cell's endings and arrangement. Our DFT code then relaxed all but the semiconductor's middle in r²SCAN (PAW, 480 eV). A barrier joins r²SCAN's Fermi level to the bulk's HSE06 band edges through the electrostatic potential in that middle, with spin–orbit coupling in the valence edge. It and the interface energy are means of the cell's two interfaces. The interface energy is against the bulk semiconductor and the strained contact, whose strain energy is the learned potential's, at the chemical potentials given, which are in the middle of any range that is left free, and against the pure element for any added atoms. That with no reservoir has each cell at the potentials that favour it least, of those that the two crystals allow. A relaxation has settled once its forces are under 0.12 eV/Å and the next step promises under 0.03 eV, or once they are under 0.35 eV/Å and two steps have gained under 0.03 eV.", "check_against_measurements": {"summary": "This method failed its comparison with measurements on such contacts. Against published barriers of 12 compound contacts on Si and Ge, half of them sputtered nitrides and most with one reading, it was 0.30 eV off (root mean square). The difference between two contacts was 0.36 eV off, which is worse than the 0.26 eV of predicting none, and had the right sign in only 7 of 18 pairs that differ by 0.2 eV or more. Three of the nitrides, including the worst miss, had an amorphous layer at the interface, which the calculation lacks, but it fails without them too. SiGe and interface energies are unchecked. So these values are this method's, and aren't known to be a real contact's.", "properties": {}}, "notes": ["every interface is clean and at 0 K; the search lets the outer 3 to 4 Å of each crystal mix, which for a reactive metal can take up most or all of the contact, as that may be only 11 Å thick", "the search is short and can miss the lowest arrangement, and the barriers have no image lowering or band bending", "the k-mesh is shifted to leave out the zone's centre, so states at a band's very edge aren't sampled; a negative barrier means that the Fermi level lies in the band, and its size is rough", "VASP supplied the band edges' small steps from the k-mesh to the true extrema, and the spin–orbit shift"], "caution": "Some of these results are doubtful; see the notes after them.", "electron_barrier_eV": 0.2, "hole_barrier_eV": 0.92, "hse06_band_gap_eV": 1.12, "interface_energy_J_per_m2": 0.13, "interface_energy_with_no_reservoir_J_per_m2": 0.42, "values_are": "means over the cells", "cells_without_a_result": 0, "barrier_standard_error_eV": 0.14, "barrier_standard_error_is": "from the 0.14 eV by which such a contact's cells usually scatter", "chemical_potentials_against_the_elements_eV": {"Si": 0.0, "Y": -0.35, "C": -0.71}, "cells": [{"contact_face": "(01-12)", "contact_strains_percent": [6.2, -4.9], "area_angstrom2": 118.4, "formula": "C20Si137Y52", "electron_barrier_eV": 0.2, "hole_barrier_eV": 0.92, "interface_energy_J_per_m2": 0.13, "k_mesh": [4, 2, 1], "largest_force_eV_per_angstrom": 0.063, "relaxation_settled": true, "thickest_mixed_layer_angstrom": 3.6, "contact_atoms": 72, "contact_atoms_over_3.6_angstrom_from_the_semiconductors": 42, "structure_from_the_learned_potential": {"lattice_angstrom": [[7.693, 0.0, 0.0], [0.0, 15.386, 0.0], [-0.013, -0.952, 37.423]], "species": ["Y", "Y", "Y", "Y", "Y", "Y", "Y", "Y", "Y", "Y", "C", "C", "C", "C", "C", "Si", "Si", "Y", "Y", "Y", "Y", "Y", "Y", "Y", "Y", "Y", "Si", "Si", "Y", "Si", "Si", "Si", "Si", "Si", "Si", "Si", "Y", "Si", "Si", "Si", "Si", "Si", "Si", "Si", "Si", "Si", "Si", "Si", "Si", "Si", "Si", "Si", "Si", "Si", "Si", "Si", "Si", "Si", "Si", "Si", "Si", "Si", "Si", "Si", "Si", "Si", "Si", "Si", "Si", "Si", "Si", "Si", "Si", "Si", "Si", "Si", "Si", "Si", "Si", "Si", "Si", "Si", "Si", "Si", "Si", "Si", "Si", "Si", "Si", "Si", "Si", "Si", "Si", "Si", "Si", "Si", "Si", "Si", "Si", "Si", "Si", "Si", "Si", "Si", "Si", "Si", "Si", "Si", "Si", "Si", "Si", "Si", "Si", "Si", "Si", "Si", "Si", "Si", "Si", "Si", "Si", "Si", "Si", "Si", "Si", "Si", "Si", "Si", "Si", "Si", "Si", "Si", "Si", "Si", "Si", "Si", "Si", "Si", "Si", "Si", "Si", "Si", "Si", "Si", "Si", "Si", "Si", "Si", "Si", "Si", "Si", "Y", "Si", "Si", "Si", "Si", "Si", "Si", "Si", "Si", "Si", "Si", "Si", "Si", "Y", "Y", "Y", "Y", "Y", "Y", "Y", "Y", "Y", "Y", "C", "C", "C", "C", "C", "Y", "Y", "Y", "Y", "Y", "Y", "Y", "Y", "Y", "Y", "C", "C", "C", "C", "C", "Y", "Y", "Y", "Y", "Y", "Y", "Y", "Y", "Y", "Y", "C", "C", "C", "C", "C"], "cartesian_positions_angstrom": [[7.273, 9.302, -17.367], [5.705, 12.434, -17.219], [2.304, 12.667, -17.198], [3.836, 9.462, -17.251], [1.251, 6.24, -17.102], [0.718, 0.353, -17.058], [7.018, 3.482, -17.068], [5.504, 6.467, -17.07], [4.111, 0.154, -16.887], [2.736, 3.213, -16.752], [5.693, 10.371, -15.935], [7.296, 7.438, -15.787], [4.113, 13.538, -15.6], [2.35, 1.183, -15.409], [1.282, 4.458, -15.387], [1.112, 8.317, -15.01], [5.285, 4.206, -14.868], [0.056, 11.23, -14.68], [3.998, 11.398, -14.542], [5.855, 8.641, -14.24], [2.243, 14.465, -14.13], [0.497, 2.363, -14.078], [5.911, 14.236, -14.058], [7.494, 5.776, -14.022], [3.057, 5.609, -13.949], [3.931, 2.006, -13.758], [1.976, 11.781, -12.702], [5.888, 11.452, -12.641], [1.83, 8.925, -12.323], [6.04, 1.023, -12.247], [0.401, 15.352, -11.791], [3.948, 15.28, -11.723], [4.435, 7.635, -11.66], [0.742, 4.016, -11.614], [2.973, 3.779, -11.573], [6.914, 7.71, -11.557], [5.722, 3.853, -11.474], [3.904, 11.509, -11.386], [0.091, 11.585, -11.349], [0.071, 1.898, -10.392], [3.756, 1.814, -10.305], [3.771, 5.793, -10.293], [7.633, 5.869, -10.246], [0.106, 13.607, -10.176], [3.929, 13.507, -10.157], [3.897, 9.501, -10.15], [7.624, 9.576, -10.117], [5.78, 1.949, -8.966], [5.704, 5.683, -8.858], [1.88, 5.847, -8.863], [5.854, 13.516, -8.836], [1.924, 9.54, -8.833], [1.894, 1.914, -8.841], [1.996, 13.51, -8.813], [5.751, 9.621, -8.736], [1.909, 3.871, -7.536], [1.944, 11.535, -7.52], [5.781, 0.047, -7.513], [5.756, 3.8, -7.484], [5.759, 7.642, -7.485], [5.791, 11.588, -7.454], [1.931, 0.023, -7.449], [1.918, 7.685, -7.428], [3.848, 11.541, -6.124], [3.865, 0.018, -6.122], [3.824, 3.843, -6.136], [3.85, 7.682, -6.106], [0.031, 11.537, -6.124], [-0.004, 0.014, -6.12], [0.0, 3.846, -6.136], [-0.017, 7.68, -6.11], [3.846, 13.462, -4.76], [3.846, 1.923, -4.76], [3.846, 5.77, -4.76], [3.846, 9.616, -4.76], [0.0, 13.462, -4.76], [0.0, 1.923, -4.76], [0.0, 5.77, -4.76], [0.0, 9.616, -4.76], [5.77, 9.616, -3.4], [5.77, 13.462, -3.4], [5.77, 1.923, -3.4], [5.77, 5.77, -3.4], [1.923, 9.616, -3.4], [1.923, 13.462, -3.4], [1.923, 1.923, -3.4], [1.923, 5.77, -3.4], [5.77, 11.539, -2.04], [5.77, 15.386, -2.04], [5.77, 3.846, -2.04], [5.77, 7.693, -2.04], [1.923, 11.539, -2.04], [1.923, 15.386, -2.04], [1.923, 3.846, -2.04], [1.923, 7.693, -2.04], [0.0, 7.693, -0.68], [0.0, 11.539, -0.68], [0.0, 0.0, -0.68], [0.0, 3.846, -0.68], [3.846, 7.693, -0.68], [3.846, 11.539, -0.68], [3.846, 0.0, -0.68], [3.846, 3.846, -0.68], [0.0, 9.616, 0.68], [0.0, 13.462, 0.68], [0.0, 1.923, 0.68], [0.0, 5.77, 0.68], [3.846, 9.616, 0.68], [3.846, 13.462, 0.68], [3.846, 1.923, 0.68], [3.846, 5.77, 0.68], [1.923, 5.77, 2.04], [1.923, 9.616, 2.04], [1.923, 13.462, 2.04], [1.923, 1.923, 2.04], [5.77, 5.77, 2.04], [5.77, 9.616, 2.04], [5.77, 13.462, 2.04], [5.77, 1.923, 2.04], [1.923, 7.693, 3.4], [1.923, 11.539, 3.4], [1.923, 15.386, 3.4], [1.923, 3.846, 3.4], [5.77, 7.693, 3.4], [5.77, 11.539, 3.4], [5.77, 15.386, 3.4], [5.77, 3.846, 3.4], [3.846, 3.846, 4.76], [3.846, 7.693, 4.76], [3.846, 11.539, 4.76], [3.846, 0.0, 4.76], [0.0, 3.846, 4.76], [0.0, 7.693, 4.76], [0.0, 11.539, 4.76], [0.0, 0.0, 4.76], [3.826, 5.783, 6.072], [3.828, 9.584, 6.135], [3.858, 13.484, 6.116], [3.866, 1.894, 6.189], [7.649, 5.773, 6.163], [7.696, 9.591, 6.168], [7.707, 13.466, 6.015], [0.041, 1.946, 6.101], [1.842, 13.485, 7.425], [1.948, 5.855, 7.447], [5.892, 13.406, 7.437], [5.736, 9.489, 7.511], [1.938, 9.53, 7.553], [5.891, 1.862, 7.543], [1.879, 2.029, 7.595], [5.66, 5.751, 7.532], [3.856, 15.268, 8.456], [2.056, 11.566, 8.733], [5.802, 11.48, 8.748], [5.436, 3.751, 8.839], [1.182, 0.077, 8.893], [2.075, 4.031, 8.89], [6.538, 15.248, 8.993], [1.943, 7.622, 9.045], [5.417, 7.633, 8.995], [7.486, 6.726, 9.663], [7.57, 4.334, 9.705], [3.981, 12.403, 9.913], [0.074, 11.717, 9.942], [3.011, 2.456, 11.204], [7.713, 8.911, 11.381], [6.422, 2.138, 11.283], [5.209, 5.446, 11.316], [3.608, 8.6, 11.396], [1.651, 5.65, 11.526], [0.4, 14.526, 11.636], [4.556, 14.721, 11.752], [1.998, 11.697, 11.846], [6.009, 11.788, 12.002], [4.945, 3.42, 12.698], [3.555, 6.589, 12.752], [1.886, 9.568, 12.878], [6.477, 0.338, 12.964], [0.311, 12.706, 13.277], [3.432, 4.569, 14.194], [1.874, 7.621, 14.281], [6.824, 4.302, 14.282], [0.646, 1.273, 14.409], [4.893, 1.553, 14.319], [5.298, 7.429, 14.32], [3.715, 10.471, 14.489], [2.175, 13.62, 14.582], [0.304, 10.686, 14.552], [6.447, 13.879, 14.617], [6.773, 2.414, 15.851], [0.632, 14.782, 16.031], [5.232, 5.429, 15.742], [3.643, 8.493, 15.827], [2.134, 11.612, 15.976], [2.069, 9.62, 17.35], [3.618, 6.511, 17.237], [0.557, 12.79, 17.44], [6.733, 0.524, 17.431], [5.191, 3.529, 17.294], [2.479, 0.276, 17.496], [3.959, 12.539, 17.393], [0.946, 3.289, 17.397], [7.044, 6.314, 17.27], [5.46, 9.398, 17.292], [7.029, 4.4, 18.812], [0.906, 1.385, 18.933], [5.411, 7.416, 18.683], [3.884, 10.547, 18.779], [2.399, 13.693, 18.904]]}, "structure_relaxed_in_r2scan": {"lattice_angstrom": [[7.693, 0.0, 0.0], [0.0, 15.386, 0.0], [0.134, -0.868, 37.463]], "species": ["Y", "Y", "Y", "Y", "Y", "Y", "Y", "Y", "Y", "Y", "C", "C", "C", "C", "C", "Si", "Si", "Y", "Y", "Y", "Y", "Y", "Y", "Y", "Y", "Y", "Si", "Si", "Y", "Si", "Si", "Si", "Si", "Si", "Si", "Si", "Y", "Si", "Si", "Si", "Si", "Si", "Si", "Si", "Si", "Si", "Si", "Si", "Si", "Si", "Si", "Si", "Si", "Si", "Si", "Si", "Si", "Si", "Si", "Si", "Si", "Si", "Si", "Si", "Si", "Si", "Si", "Si", "Si", "Si", "Si", "Si", "Si", "Si", "Si", "Si", "Si", "Si", "Si", "Si", "Si", "Si", "Si", "Si", "Si", "Si", "Si", "Si", "Si", "Si", "Si", "Si", "Si", "Si", "Si", "Si", "Si", "Si", "Si", "Si", "Si", "Si", "Si", "Si", "Si", "Si", "Si", "Si", "Si", "Si", "Si", "Si", "Si", "Si", "Si", "Si", "Si", "Si", "Si", "Si", "Si", "Si", "Si", "Si", "Si", "Si", "Si", "Si", "Si", "Si", "Si", "Si", "Si", "Si", "Si", "Si", "Si", "Si", "Si", "Si", "Si", "Si", "Si", "Si", "Si", "Si", "Si", "Si", "Si", "Si", "Si", "Y", "Si", "Si", "Si", "Si", "Si", "Si", "Si", "Si", "Si", "Si", "Si", "Si", "Y", "Y", "Y", "Y", "Y", "Y", "Y", "Y", "Y", "Y", "C", "C", "C", "C", "C", "Y", "Y", "Y", "Y", "Y", "Y", "Y", "Y", "Y", "Y", "C", "C", "C", "C", "C", "Y", "Y", "Y", "Y", "Y", "Y", "Y", "Y", "Y", "Y", "C", "C", "C", "C", "C"], "cartesian_positions_angstrom": [[7.252, 9.304, -17.431], [5.671, 12.427, -17.257], [2.28, 12.64, -17.222], [3.81, 9.419, -17.281], [1.231, 6.231, -17.203], [0.719, 0.335, -17.098], [6.977, 3.457, -17.148], [5.506, 6.452, -17.14], [4.107, 0.134, -16.954], [2.729, 3.197, -16.852], [5.69, 10.376, -15.94], [7.322, 7.438, -15.866], [4.123, 13.546, -15.589], [2.378, 1.196, -15.428], [1.331, 4.476, -15.444], [1.139, 8.348, -15.077], [5.331, 4.272, -14.898], [0.006, 11.251, -14.715], [4.033, 11.397, -14.548], [5.879, 8.621, -14.286], [2.278, 14.487, -14.146], [0.539, 2.433, -14.175], [5.927, 14.289, -14.088], [7.53, 5.797, -14.075], [3.047, 5.628, -14.056], [3.997, 2.028, -13.836], [1.964, 11.819, -12.745], [5.885, 11.504, -12.618], [1.775, 8.908, -12.361], [6.064, 1.032, -12.251], [0.408, 15.301, -11.824], [3.918, 15.295, -11.728], [4.427, 7.635, -11.656], [0.786, 4.035, -11.665], [3.02, 3.82, -11.578], [6.894, 7.677, -11.566], [5.764, 3.852, -11.512], [3.879, 11.525, -11.395], [0.1, 11.566, -11.345], [0.055, 1.892, -10.403], [3.769, 1.828, -10.314], [3.81, 5.789, -10.287], [7.627, 5.85, -10.27], [0.091, 13.592, -10.175], [3.924, 13.519, -10.159], [3.876, 9.515, -10.165], [7.63, 9.548, -10.125], [5.774, 1.93, -8.943], [5.724, 5.688, -8.824], [1.889, 5.837, -8.891], [5.845, 13.51, -8.826], [1.921, 9.538, -8.819], [1.894, 1.919, -8.878], [1.987, 13.518, -8.813], [5.743, 9.619, -8.755], [1.91, 3.868, -7.548], [1.942, 11.538, -7.522], [5.772, 0.039, -7.496], [5.751, 3.79, -7.474], [5.76, 7.65, -7.477], [5.788, 11.578, -7.459], [1.926, 0.035, -7.459], [1.92, 7.671, -7.434], [3.847, 11.541, -6.124], [3.855, 0.016, -6.119], [3.815, 3.843, -6.136], [3.851, 7.683, -6.104], [0.029, 11.537, -6.125], [-0.004, 0.014, -6.119], [0.006, 3.842, -6.139], [-0.014, 7.682, -6.108], [3.846, 13.462, -4.76], [3.846, 1.923, -4.76], [3.846, 5.77, -4.76], [3.846, 9.616, -4.76], [0.0, 13.462, -4.76], [0.0, 1.923, -4.76], [0.0, 5.77, -4.76], [0.0, 9.616, -4.76], [5.77, 9.616, -3.4], [5.77, 13.462, -3.4], [5.77, 1.923, -3.4], [5.77, 5.77, -3.4], [1.923, 9.616, -3.4], [1.923, 13.462, -3.4], [1.923, 1.923, -3.4], [1.923, 5.77, -3.4], [5.77, 11.539, -2.04], [5.77, 15.386, -2.04], [5.77, 3.846, -2.04], [5.77, 7.693, -2.04], [1.923, 11.539, -2.04], [1.923, 15.386, -2.04], [1.923, 3.846, -2.04], [1.923, 7.693, -2.04], [0.0, 7.693, -0.68], [0.0, 11.539, -0.68], [0.0, 0.0, -0.68], [0.0, 3.846, -0.68], [3.846, 7.693, -0.68], [3.846, 11.539, -0.68], [3.846, 0.0, -0.68], [3.846, 3.846, -0.68], [0.0, 9.616, 0.68], [0.0, 13.462, 0.68], [0.0, 1.923, 0.68], [0.0, 5.77, 0.68], [3.846, 9.616, 0.68], [3.846, 13.462, 0.68], [3.846, 1.923, 0.68], [3.846, 5.77, 0.68], [1.923, 5.77, 2.04], [1.923, 9.616, 2.04], [1.923, 13.462, 2.04], [1.923, 1.923, 2.04], [5.77, 5.77, 2.04], [5.77, 9.616, 2.04], [5.77, 13.462, 2.04], [5.77, 1.923, 2.04], [1.923, 7.693, 3.4], [1.923, 11.539, 3.4], [1.923, 15.386, 3.4], [1.923, 3.846, 3.4], [5.77, 7.693, 3.4], [5.77, 11.539, 3.4], [5.77, 15.386, 3.4], [5.77, 3.846, 3.4], [3.846, 3.846, 4.76], [3.846, 7.693, 4.76], [3.846, 11.539, 4.76], [3.846, 0.0, 4.76], [0.0, 3.846, 4.76], [0.0, 7.693, 4.76], [0.0, 11.539, 4.76], [0.0, 0.0, 4.76], [3.845, 5.779, 6.086], [3.821, 9.587, 6.12], [3.853, 13.483, 6.11], [3.853, 1.896, 6.178], [7.665, 5.769, 6.188], [7.673, 9.602, 6.166], [7.703, 13.473, 6.031], [0.037, 1.946, 6.105], [1.848, 13.505, 7.433], [1.975, 5.826, 7.477], [5.867, 13.428, 7.434], [5.707, 9.496, 7.514], [1.928, 9.559, 7.521], [5.877, 1.879, 7.535], [1.87, 2.022, 7.602], [5.669, 5.743, 7.571], [3.865, 15.303, 8.573], [2.061, 11.585, 8.735], [5.759, 11.498, 8.728], [5.346, 3.727, 8.869], [1.172, 0.09, 8.926], [2.032, 3.994, 8.947], [6.562, 15.28, 8.955], [1.965, 7.657, 9.006], [5.396, 7.663, 9.044], [7.506, 6.768, 9.625], [7.5, 4.349, 9.679], [3.983, 12.45, 9.969], [0.046, 11.567, 9.911], [3.058, 2.47, 11.31], [7.618, 8.79, 11.522], [6.395, 2.122, 11.288], [5.16, 5.43, 11.326], [3.52, 8.536, 11.419], [1.506, 5.594, 11.588], [0.307, 14.447, 11.607], [4.542, 14.687, 11.829], [1.929, 11.634, 11.856], [6.015, 11.725, 12.013], [4.895, 3.388, 12.718], [3.458, 6.539, 12.739], [1.826, 9.524, 12.905], [6.446, 0.303, 12.966], [0.276, 12.66, 13.277], [3.441, 4.561, 14.242], [1.865, 7.604, 14.352], [6.844, 4.311, 14.288], [0.678, 1.254, 14.399], [4.92, 1.535, 14.369], [5.306, 7.42, 14.323], [3.712, 10.465, 14.494], [2.176, 13.599, 14.587], [0.302, 10.685, 14.623], [6.453, 13.854, 14.651], [6.805, 2.417, 15.835], [0.663, 14.789, 16.027], [5.273, 5.446, 15.751], [3.67, 8.492, 15.823], [2.16, 11.617, 15.991], [2.14, 9.652, 17.377], [3.701, 6.551, 17.268], [0.628, 12.815, 17.468], [6.797, 0.536, 17.434], [5.274, 3.56, 17.306], [2.534, 0.293, 17.466], [4.029, 12.557, 17.399], [1.003, 3.319, 17.336], [7.116, 6.376, 17.251], [5.503, 9.436, 17.27], [7.157, 4.461, 18.799], [1.011, 1.442, 18.939], [5.518, 7.476, 18.693], [3.98, 10.584, 18.812], [2.499, 13.74, 18.933]]}}], "notes_on_the_results": {"notes": ["in its cell the two crystals have mixed, so the interface isn't abrupt: the barrier there is that of the mixed layer found, and not of the contact's own crystal and face, and the interface energy includes the heat of that reaction, as far as this thin cell and short search let it go", "the search could add or remove atoms at the chemical potentials given, as if from a reservoir, and the interface energy includes what that gained; had the two crystals been their only source, with pure elements left over, the same cells would give 0.42 J/m², or less if those elements reacted in turn"]}, "run_times": ["structure search with the learned potential PET-MAD (209 atoms): 750 s on 16 vCPUs (AMD EPYC).", "r²SCAN relaxation in our DFT code (209 atoms): 260 s on 16 vCPUs (AMD EPYC).", "r²SCAN single point in our DFT code (209 atoms): 524 s on 16 vCPUs (AMD EPYC)."]}